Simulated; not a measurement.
{"formula": "Cs2AgAuCl6", "space_group": "I4/mmm", "property": "quasiparticle band gap", "method": {"name": "G₀W₀ from r²SCAN with the DFT code's correction for the incomplete basis, without phonons or spin–orbit coupling, but for the values that name the coupling", "program": "The DFT code, with the basis correction from", "known_error": "In our tests on 29 compounds of Ag, G₀W₀ from r²SCAN with the basis correction and the self-energy's diagonal alone missed 16 measured band gaps by 0.2 eV on average (by 7% in the median) and by 0.4 at worst, and was too wide in 4 and too narrow in 12. It lay from 0.27 eV below to 0.70 eV above the 13 measured optical gaps, which excitons can lower, and differed from them by 9% in the median. Spin–orbit coupling was included in those tests."}, "notes": ["For the gap with spin–orbit coupling, each band edge is moved as the coupling moves it in r²SCAN.", "Excitons absorb light below this gap: in our calculations on halides by 0.1 eV in a network with a narrow gap, as in PbI₂, and by 0.5 to 2.3 eV where the gap is wide or the complexes are separate, as in NaCl, LiF and Cs₂TiBr₆.", "Coordinates of k are in the reciprocal axes of the conventional cell."], "caution": "Some of these results are doubtful; see the notes after them.", "values": {"band_gap_eV": 1.18, "gap_type": "indirect, but nearly direct", "valence_top_at": "near k = (0.33, 0, 0)", "conduction_bottom_at": "zone-boundary point k = (0.5, 0, 0.5)", "least_direct_gap_eV": 1.25, "least_direct_gap_at": "near k = (0.44, 0, 0)", "numerical_error_eV": 0.26, "quasiparticle_weight_at_valence_top": 0.67, "quasiparticle_weight_at_conduction_bottom": 0.68, "gap_between_the_same_states_in_r²SCAN_eV": 0.49, "gap_between_the_same_states_with_bare_exchange_eV": 5.7, "band_gap_with_spin_orbit_eV": 1.2, "least_direct_gap_with_spin_orbit_eV": 1.27}, "structure": {"cell": {"a": 7.199, "c": 10.977}, "sites": [["Cs", "4d", 0, 0.5, 0.25], ["Ag", "2a", 0, 0, 0], ["Au", "2b", 0, 0, 0.5], ["Cl", "4e", 0, 0, 0.2188], ["Cl", "8h", 0.2698, 0.2698, 0]], "relaxed_in": "r²SCAN+rVV10", "starting_structure": "a measured one from the Crystallography Open Database"}, "ground_state": {"method": "r²SCAN+rVV10", "program": "dft", "energy_above_hull_meV_per_atom": 0, "band_gap_eV": 0.48, "band_gap_with_spin_orbit_eV": 0.5, "magnetic_order": "none"}, "notes_on_the_results": {"notes": ["G₀W₀ starts from r²SCAN without rVV10, whose gap on this structure is 0.48 eV.", "In r²SCAN+rVV10 the conduction-band bottom is at a point near k = (0.5, 0, 0), where G₀W₀'s band is too near its own bottom to tell which is lower.", "On 128 k-points, with the screening and the empty bands cut off at 100 eV, G₀W₀'s gap is an unconverged 1.12 eV between the final edge states. Extrapolating the mesh, from 64 and 128 points, changes that by +0.04 eV. The DFT code's own correction for the incomplete basis, taken from two further runs on that finer mesh, one without it and one with it and with the program's own choice of bands and screening cutoff, changes it by +0.01 eV. An edge lies between the mesh's points, where the correction is interpolated. The numerical error is about ±0.26 eV, mostly from the basis. The basis's share of that error isn't measured for this crystal, but is taken as 40% of the correction, and at least 0.25 eV.", "The compact d levels of Ag and Au converge very slowly with the basis in GW, so where they form a band edge, the gap rests on the DFT code's correction for that basis, and may be off by a few tenths of an eV. Its accuracy isn't established for Au, where the error may be larger.", "As is usual, this G₀W₀ takes only the self-energy's diagonal, and linearises the quasiparticle equation. The weights Z are from the runs without the basis correction.", "The DFT code gives the quasiparticle levels and their correction for the basis, and our own scripts extrapolate them in k-points and interpolate them onto a denser mesh of k-points.", "The remaining notes are on the crystal's structure and ground state.", "Its volume ends 5% smaller than in the measured structure from which it began, which is beyond the usual error.", "Learned potentials relaxed some other structures of this formula and put them higher, and DFT didn't calculate them, so one may still be lower."]}, "run_times": {"this_property": ["G₀W₀@r²SCAN quasiparticle energies with their ground state (10 atoms, 16 k-points, 695 bands, 100 eV screening cutoff): 26 s on 4 vCPUs (Intel Xeon).", "G₀W₀@r²SCAN quasiparticle energies with their ground state (10 atoms, 4×4×4 k-mesh, 695 bands, 100 eV screening cutoff): 42 s on 16 vCPUs (Intel Xeon).", "G₀W₀@r²SCAN quasiparticle energies with their ground state (10 atoms, 128 k-points, 695 bands, 100 eV screening cutoff): 29 s on 60 vCPUs (Intel Xeon).", "r²SCAN+rVV10 single point with band energies, 3 runs (10 atoms, 75 k-points): from 7 s (bands at 3 k-points) to 15 s (bands at 10 k-points) on 4 vCPUs (Intel Xeon), summing to 31 s.", "G₀W₀@r²SCAN quasiparticle energies without the basis correction, with their ground state (10 atoms, 128 k-points, 695 bands, 100 eV screening cutoff): 2.5 min on 4 vCPUs (Intel Xeon).", "G₀W₀@r²SCAN quasiparticle energies with the basis correction, with their ground state (10 atoms, 128 k-points, 389 bands, 100 eV screening cutoff): 2.4 min on 4 vCPUs (Intel Xeon).", "r²SCAN single point, 2 runs (10 atoms): 14 s (75 k-points) and 15 s (128 k-points) on 4 vCPUs.", "r²SCAN single point with band energies, 2 runs (10 atoms, 75 k-points): 19 s (bands at 15 k-points) and 30 s (bands at 62 k-points) on 4 vCPUs (Intel Xeon).", "r²SCAN+SOC single point with band energies (10 atoms, 75 k-points, with a search for the band edges over many further k-points): 13 s on 16 vCPUs (AMD EPYC).", "r²SCAN single point with band energies (10 atoms, 75 k-points, bands at 3 k-points): 10 s on 4 vCPUs (Intel Xeon).", "Together these used 73 vCPU-minutes."]}}